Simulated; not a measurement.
{"formula": "Sr3Ga2As4", "space_group": "C2/c", "property": "Seebeck coefficient against doping and temperature", "of": {"carriers": "holes"}, "method": {"name": "Boltzmann equation at a constant relaxation time, on r²SCAN's bands with spin–orbit coupling and without rVV10", "program": "The DFT code and BoltzTraP2 26.3.1", "known_error": "In our only tests with gaps over 1 eV in r²SCAN, on three oxides and TiCoSb, whose gaps reach 2.2 eV, it fell short of all 14 measured coefficients, typically by a third."}, "notes": ["BoltzTraP2 interpolated the bands from 307 k-points that symmetry leaves distinct, and misses further points near the edges by about 2 meV.", "Each mass is that of one parabolic band with as many holes and the same conductivity or Seebeck coefficient.", "The values without an axis are for grains of all orientations side by side. In so low a symmetry the axes are the conductivity's principal ones, which are found anew at each doping and temperature.", "While one sign of carrier conducts, the coefficient depends on how the relaxation time changes with energy, and not on its length. The second set of values has scattering in proportion to the density of states, which in doped crystals missed measurements by more, nearly always falling short, and sometimes had the wrong sign.", "The highest power factor is sought among the dopings of 10¹⁷ to 10²¹ per cm³ that give the coefficient the carriers' own sign, and leave the Fermi level within 0.5 eV of the gap.", "Doping only moves the Fermi level in the static crystal's bands, which is crude at 10²¹ per cm³. Phonon drag and polarons are left out, and whether the crystal can be so doped or so heated isn't calculated."], "caution": "Some of these results are doubtful; see the notes after them.", "values": {"net_doping_per_cm3": [1e+18, 1e+19, 1e+20, 1e+21], "seebeck_coefficient_microvolt_per_K": {"300 K": [364, 180, 60, 22], "600 K": [467, 274, 116, 43], "900 K": [526, 339, 166, 64]}, "seebeck_coefficient_with_scattering_by_density_of_states_microvolt_per_K": {"300 K": [300, 123, 18, -14], "600 K": [395, 204, 50, -19], "900 K": [451, 259, 85, -18]}, "seebeck_coefficient_by_axis_microvolt_per_K": {"best conducting": {"300 K": [361, 176, 54, 23], "600 K": [458, 265, 106, 41], "900 K": [518, 326, 153, 57]}, "second": {"300 K": [369, 186, 70, 27], "600 K": [479, 291, 132, 51], "900 K": [534, 358, 182, 75]}, "third": {"300 K": [373, 190, 67, 17], "600 K": [483, 286, 130, 39], "900 K": [540, 356, 184, 65]}}, "conductivity_over_relaxation_time_1e18_per_ohm_m_s": {"300 K": [0.083, 0.79, 5.7, 27], "600 K": [0.067, 0.65, 5.2, 26], "900 K": [0.055, 0.54, 4.6, 24]}, "conductivity_over_relaxation_time_by_axis_1e18_per_ohm_m_s": {"best conducting": {"300 K": [0.16, 1.5, 10, 37], "600 K": [0.13, 1.2, 9.0, 36], "900 K": [0.098, 0.94, 7.7, 34]}, "second": {"300 K": [0.045, 0.43, 3.6, 22], "600 K": [0.038, 0.38, 3.4, 21], "900 K": [0.035, 0.33, 3.1, 19]}, "third": {"300 K": [0.043, 0.42, 3.4, 22], "600 K": [0.038, 0.37, 3.2, 20], "900 K": [0.034, 0.33, 3.0, 18]}}, "undoped_seebeck_coefficient_microvolt_per_K": {"600 K": 164, "900 K": 175}, "undoped_seebeck_coefficient_with_scattering_by_density_of_states_microvolt_per_K": {"600 K": 543, "900 K": 441}, "undoped_seebeck_coefficient_by_axis_microvolt_per_K": {"best conducting": {"600 K": 600, "900 K": 436}, "second": {"600 K": -369, "900 K": -152}, "third": {"600 K": 16, "900 K": 75}}, "undoped_conductivity_over_relaxation_time_1e18_per_ohm_m_s": {"600 K": 0.00014, "900 K": 0.0082}, "undoped_conductivity_over_relaxation_time_by_axis_1e18_per_ohm_m_s": {"best conducting": {"600 K": 0.00019, "900 K": 0.011}, "second": {"600 K": 0.00013, "900 K": 0.0075}, "third": {"600 K": 8.9e-05, "900 K": 0.0055}}, "undoped_carriers_of_each_sign_per_cm3": {"600 K": 1200000000000000.0, "900 K": 9.7e+16}, "fermi_level_below_the_valence_band_top_eV": {"300 K": [-0.04, 0.03, 0.17, 0.49], "600 K": [-0.15, -0.03, 0.15, 0.47], "900 K": [-0.29, -0.11, 0.11, 0.45]}, "conductivity_mass_in_electron_masses": {"300 K": [0.34, 0.36, 0.49, 1.0], "600 K": [0.42, 0.43, 0.54, 1.1], "900 K": [0.52, 0.53, 0.62, 1.2]}, "seebeck_mass_in_electron_masses": {"300 K": [0.37, 0.38, 0.44, 0.74], "600 K": [0.41, 0.41, 0.47, 0.72], "900 K": [0.46, 0.46, 0.51, 0.73]}, "highest_power_factor_over_relaxation_time_1e10_W_per_m_K2_s": {"300 K": 2.7, "600 K": 7.2, "900 K": 13}, "doping_at_that_power_factor_per_cm3": {"300 K": 2e+19, "600 K": 7e+19, "900 K": 2e+20}, "seebeck_coefficient_at_that_power_factor_microvolt_per_K": {"300 K": 137, "600 K": 140, "900 K": 137}, "gap_of_these_bands_eV": 1.06}, "structure": {"cell": {"a": 13.494, "b": 10.486, "c": 6.786, "beta": 90.34}, "sites": [["Sr", "4e", 0, 0.1003, 0.25], ["Sr", "8f", 0.1231, 0.3727, 0.9656], ["Ga", "8f", 0.2037, 0.1206, 0.583], ["As", "8f", 0.1169, 0.3249, 0.477], ["As", "8f", 0.1563, 0.0848, 0.9282]], "relaxed_in": "r²SCAN+rVV10", "starting_structure": "a calculated one from the Materials Project"}, "ground_state": {"method": "r²SCAN+rVV10", "program": "dft", "energy_above_hull_meV_per_atom": 0, "magnetic_order": "none"}, "notes_on_the_results": {"notes": ["The bands have a gap of 1.06 eV, against a gap of 1.09 eV without spin–orbit coupling.", "Within 0.3 eV of their top, the valence bands have maxima at Γ (one valley).", "The undoped values hang on the gap, and the coefficient above all on the assumption that electrons and holes have the same relaxation time. At 600 and 900 K they hold only for a perfect crystal, since a real one's defects can outnumber so few carriers. At 600 K the coefficient can be tens of μV/K off, since the sums count no state over 18 kT from the Fermi level. At 300 K the gap is too wide for the sums to give them.", "The remaining notes are on the crystal's structure and ground state.", "At its size, the gap in r²SCAN+rVV10 is typically 20 to 40% too narrow, by our tests, and can be under half the real one."]}, "run_times": {"this_property": ["r²SCAN single point (18 atoms, 24 k-points): 7 s on 4 vCPUs (AMD EPYC).", "r²SCAN single point (18 atoms, 90 k-points): 10 s on 16 vCPUs (AMD EPYC).", "r²SCAN single point with band energies (18 atoms, 24 k-points, bands at 65 k-points): 19 s on 16 vCPUs (AMD EPYC).", "r²SCAN single point with band energies, 4 runs (18 atoms, 24 k-points, bands at 15 k-points): 13 to 14 s each on 4 vCPUs (AMD EPYC), summing to 53 s.", "r²SCAN+SOC single point with band energies, 5 runs (18 atoms, 24 k-points): from 19 s (bands at 5 k-points) to 1.9 min (bands at 117 k-points) on 16 vCPUs (AMD EPYC), summing to 6.2 min.", "BoltzTraP2, band interpolation and Boltzmann transport (18 atoms, 12 bands, 307 irreducible k-points): 14 s on 4 vCPUs (AMD EPYC).", "BoltzTraP2, band interpolation and search for valleys (18 atoms, 12 bands, 307 irreducible k-points): 8 s on 4 vCPUs (AMD EPYC).", "Together these used 1.9 vCPU-hours."]}}